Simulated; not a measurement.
{"property": "adsorption energy", "adsorbate": "Hf(OiPr)4", "adsorbate_name": "tetraisopropoxohafnium", "adsorbate_formula": "C12H28HfO4", "surface": "dried amorphous SiO₂, with strained, exposed Si and 1.4 free OH per nm²", "series": ["Adsorption of compounds of Hf on dried amorphous SiO₂, with strained, exposed Si and 1.4 free OH per nm², changing the ligands", "Adsorption of Hf(OiPr)4 on amorphous SiO₂, changing how the surface is ended"], "definition": "The energy of the slab with one adsorbate, less those of the relaxed clean slab and the free adsorbate, so that a negative one means binding. It has no zero-point, thermal or spin–orbit term.", "method": "Plane-wave PAW DFT, with a dipole correction and Gaussian smearing of 0.01 eV, extrapolated to none. r²SCAN+rVV10 relaxed the slabs at a cutoff of 570 eV with the Γ point. rev-vdW-DF2, RPBE-D3, HSE06-D3 and ωB97M-V are self-consistent single points on those structures, at 510 eV (570 for ωB97M-V). D3 is the dftd3 library's, with zero damping for RPBE and Becke–Johnson damping for HSE06. The free adsorbate is in a box, at Γ, relaxed from a conformer that the learned potential OrbMol chose. The DFT code's cutoffs are the middle of a smooth edge, and its single points have its search for lower electronic states. The slab's runs have no spin, and that with the adsorbate was tested for a magnetic state.", "slab": "The slab was cut from a glass that the learned potential PET-MAD-S 1.6 quenched from the melt, and that r²SCAN+rVV10 relaxed to zero stress. Its lower part is held, and the cut bonds there are capped with H or OH. That potential chose which silanols to condense, and annealed the top, and r²SCAN+rVV10 then chose among several forms. The cell holds 2 copies of that patch, and the counts and areas in its description are for one. Its cell has 116 O, 58 Si and 16 H, and one adsorbate on one side, which is 0.34 per nm².", "search": "The learned potential PET-MAD with D3 and another learned potential proposed poses from 240 starts and 48 further moves. DFT took a few steps in 13 trials, and went on to relax 5. The search was for the whole molecule, and didn't look for its reactions, whose products may lie much lower. Starts were put in contact, so a barrier may lie between the gas and a structure here.", "known_errors": "Against 14 measured energies of small molecules on hydroxylated silica, r²SCAN+rVV10 failed our check. It missed them by 0.51 eV on average (95% of their mean), mostly binding too strongly, and changes between like cases by 0.30 eV (326%). The other methods' errors in the energies were 83% in rev-vdW-DF2, 78% in RPBE-D3, 101% in HSE06-D3 and 93% in ωB97M-V. All but one of those cases set a powder against the best site of a small patch of glass, which has deep hollows and strained Si. They leave out additions across a Si–O bond, by a rule made after the first results. On quartz, the one crystal, r²SCAN+rVV10's error was 5%. None of those adsorbates had Hf. In 76 adsorptions of molecules on silicon and, less often, its oxide and nitride, mostly weak ones, the mean differences from our values corrected to CCSD(T) were 8% (0.05 eV) for r²SCAN+rVV10, 10% for rev-vdW-DF2, 12% for ωB97M-V, 15% for RPBE-D3 and 17% for HSE06-D3. In 70 random cases, two searches that were at least as thorough as this one differed by over 0.05 eV in five (by up to 1.2 eV, or about 50%), and in a sixth only one of them found a minimum with the molecule whole. So a lower structure is missed in a few per cent or more. In 25 cases, 1.3 to 2 times the area moved the energy by 0.02 eV on average (1%), and 0.19 at most. In 27 cases on nine crystalline faces, a slab half as thick again moved it by 0.01 eV on average (1%) and 0.08 at most, but on rutile TiO₂(110) the thickness moved it by up to 0.3 eV (12%). ", "notes": ["This is one patch of 1.5 nm² of one glass, whose sites differ from each other and from other patches'. It has strained small rings, and hollows about 5 Å deep. Its two silanols are a vicinal pair, with no hydrogen bond. One top Si is strongly flattened, and may be unusually reactive.", "The energies count from a single molecule, but its vapour can be largely dimers or larger clusters, from which it would bind less strongly.", "The energies here count from a higher, metastable form."], "lower_product_from_another_start": {"about": "So in r²SCAN+rVV10 the whole adsorbate is at best metastable. The barrier to this wasn't calculated and may be high, and other products may lie lower.", "binding": "It is split into C9H21HfO3 (bonded to the surface's O and Si) and C3H7O (bonded to the surface's Si). Within the adsorbate 1 Hf–O bond opened. Within the slab 1 Si–O bond opened.", "energy_from_the_same_zero_eV": {"r²SCAN+rVV10": -5.1, "rev-vdW-DF2": -4.45, "RPBE-D3": -4.2, "HSE06-D3": -5.08, "ωB97M-V": -5.23}}, "in_r²SCAN+rVV10": {"geometry": {"about": "A bond here is a distance within 0.4 Å of the sum of two covalent radii, or 0.3 Å with H.", "binding": "Its Hf is bonded to 1 O of the surface; 2 of its O are each bonded to 1 Si of the surface.", "bonds_to_the_surface": {"adsorbate Hf (which had bonds to 4 O) to surface O (which had bonds to 2 Si)": {"ang": [2.08], "bond_index_ICOBI": [0.52]}, "adsorbate O (which had bonds to 1 C and 1 Hf) to surface Si (which had bonds to 4 O)": {"ang": [1.75, 1.82], "bond_index_ICOBI": [0.56, 0.49]}}, "height_of_its_lowest_O_over_the_outermost_O_ang": 0.41, "its_most_changed_bonds_free_and_adsorbed_ang": {"Hf–O": [[1.919, 2.164], [1.922, 2.117], [1.92, 1.895], [1.92, 1.901]], "C–O": [[1.404, 1.47], [1.405, 1.457], [1.404, 1.425], [1.404, 1.42]]}, "largest_move_in_the_slab_but_for_H_ang": {"O": 0.37}, "shortest_distance_to_its_periodic_images_ang": 7.34}, "parts_of_the_energy_eV": {"straining_the_slab": 2.48, "straining_the_adsorbate": 1.25, "joining_the_two_in_those_shapes": -7.26}, "rVV10's_term_within_the_whole_eV": -0.79, "bader_charges_e": {"net_on_the_adsorbate's_atoms": -0.01, "at_its_closest_bonds_before_and_after": {"adsorbate Hf (which had bonds to 4 O)": [2.64, 2.66], "surface O (which had bonds to 2 Si)": [-1.66, -1.58], "adsorbate O (which had bonds to 1 C and 1 Hf)": [-1.27, -1.37], "surface Si (which had bonds to 4 O)": [3.31, 3.34]}}, "dipole_of_the_free_adsorbate_debye": 0.11, "shift_of_the_vacuum_level_on_adsorption_eV": -0.93, "other_relaxed_structures": [{"binding": "Its Hf is bonded to 1 O of the surface; 2 of its O are each bonded to 1 Si of the surface.", "closest_bonds": ["adsorbate Hf (which had bonds to 4 O) to surface O (which had bonds to 2 Si), 2.08 Å", "adsorbate O (which had bonds to 1 C and 1 Hf) to surface Si (which had bonds to 4 O), 1.75 Å"], "energy_from_the_same_zero_eV": -3.5}], "structure": {"about": "In Å, from the slab's nearest atom, with z along the outward normal.", "cell_ang": [[16.904, 0.0, 0.0], [-0.008, 17.164, 0.0], [0.0, 0.0, 34.0]], "adsorbate": ["Hf 0.43 1.45 2.74", "C -0.46 5.81 2.11", "C 0.25 4.71 2.87", "C -0.21 4.59 4.30", "O 0.00 3.45 2.20", "H -0.28 6.77 2.58", "H -1.54 5.61 2.08", "H -0.09 5.88 1.08", "H 1.33 4.88 2.82", "H -1.29 4.43 4.34", "H 0.03 5.50 4.85", "H 0.29 3.76 4.81", "C 4.06 0.68 4.69", "C 3.05 1.81 4.64", "C 3.69 3.16 4.41", "O 2.12 1.56 3.59", "H 3.57 -0.28 4.84", "H 4.75 0.84 5.52", "H 4.64 0.65 3.77", "H 2.48 1.82 5.58", "H 2.94 3.95 4.39", "H 4.23 3.16 3.47", "H 4.40 3.38 5.22", "C 1.02 -1.80 3.52", "C 0.21 -1.78 2.24", "C -1.25 -2.11 2.43", "O 0.35 -0.43 1.66", "H 0.59 -1.13 4.27", "H 2.05 -1.52 3.34", "H 1.00 -2.81 3.94", "H 0.66 -2.45 1.51", "H -1.70 -1.43 3.16", "H -1.79 -2.04 1.49", "H -1.34 -3.13 2.80", "C -3.29 1.15 3.55", "C -2.22 0.88 4.59", "C -2.37 1.73 5.84", "O -0.94 1.11 4.02", "H -3.16 0.51 2.68", "H -3.24 2.19 3.22", "H -4.29 0.96 3.96", "H -2.25 -0.18 4.88", "H -1.55 1.55 6.53", "H -3.31 1.49 6.34", "H -2.38 2.79 5.58"], "nearest_atoms_of_the_slab": ["Si 0.00 0.00 0.00", "Si 0.20 3.26 0.40", "O 0.50 1.64 0.67", "O -0.23 -1.61 -0.52", "O 1.82 3.81 0.65", "O -1.54 3.15 0.32", "H 4.40 1.39 1.42", "O 5.33 1.64 1.42", "O -1.63 0.54 0.05", "O 2.94 6.11 0.99", "O -1.17 -5.23 0.91", "O 1.37 0.17 -0.97", "O -4.04 2.18 0.45", "O 4.53 4.03 0.64", "O 0.23 3.78 -1.19", "Si 0.29 -2.73 -1.57", "Si 3.08 4.69 0.21", "O 0.17 -4.26 -1.03", "Si -2.50 1.95 -0.18", "Si 5.71 2.92 0.49", "Si 0.16 -5.54 -0.05", "O -4.00 -4.73 0.67", "O 1.74 -5.72 0.44", "H -5.28 -1.73 0.57", "H 3.43 6.86 0.63", "O -5.38 -2.53 1.10", "O 1.86 -2.55 -1.98", "Si -2.72 -5.72 0.52"]}}, "orbital_levels_from_the_vacuum_eV": {"about": "A thin slab's edges differ from a thick crystal's, and may be those of either face. An empty level within 1.2 eV of the vacuum is left out.", "r²SCAN+rVV10": {"clean_slab_over_the_whole_zone": {"highest_filled": -8.0, "lowest_empty": -2.19}, "free_adsorbate": {"highest_filled": -6.18}, "with_the_adsorbate_on_the_mesh": {"highest_filled": -6.6, "lowest_empty": -1.35, "shares_of_those_on_the_adsorbate": [0.14, 0.04]}}, "HSE06": {"clean_slab_over_the_whole_zone": {"highest_filled": -8.93, "lowest_empty": -2.01}, "free_adsorbate": {"highest_filled": -6.97}, "with_the_adsorbate_on_the_mesh": {"highest_filled": -7.49, "shares_of_those_on_the_adsorbate": [0.17]}}}, "runs_below": "They are those on the slab with its adsorbate, and any that ran out of memory. The references' had like inputs, and are left out with their warnings. The first steps were stopped after six on purpose, which the DFT code can call a failure.", "run_times": ["relaxations with a learned potential, and not DFT (235 atoms): 91 s on one shared H100.", "search for poses with the learned potential PET-MAD-S 1.6.0 and D3 (235 atoms): 4,765 s on 16 vCPUs (AMD EPYC).", "run in the DFT code that needed more memory, 14 runs: 29 to 185 s each on 8 vCPUs (AMD EPYC, Intel Xeon).", "r²SCAN+rVV10 first steps from several poses in the DFT code, 4 runs (235 atoms): 271 to 742 s each on 16 vCPUs (AMD EPYC).", "r²SCAN+rVV10 relaxation, 5 runs (235 atoms): 332 to 1,497 s each on 16 vCPUs (AMD EPYC, Intel Xeon).", "run in the DFT code that needed more memory, 6 runs: 225 to 1,465 s each on 16 vCPUs (AMD EPYC, Intel Xeon).", "r²SCAN+rVV10 single point, 3 runs (235 atoms): 194 to 335 s each on 32 vCPUs (AMD EPYC, Intel Xeon).", "rev-vdW-DF2 and RPBE single points, 2 runs (235 atoms): 201 to 239 s each on 16 vCPUs (Intel Xeon).", "HSE06 single point, 2 runs (235 atoms): 1,222 to 1,832 s each on 16 vCPUs (Intel Xeon).", "run in the DFT code that needed more memory: 1,831 s on 32 vCPUs (Intel Xeon).", "ωB97M-V single point (235 atoms): 5,426 s on 60 vCPUs (Intel Xeon).", "ωB97M-V single point (235 atoms): 7,293 s on 32 vCPUs (Intel Xeon)."]}